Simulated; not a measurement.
{"formula": "PdGeSeS2", "space_group": "C2/m", "property": "dielectric response", "method": {"name": "r²SCAN perturbation theory for the field, and r²SCAN+rVV10 finite displacements for the vibrations, at 0 K", "program": "dft", "known_error": "In our tests against measurements, in r²SCAN, electronic permittivities over 5, in transition metals' compounds, were typically 16% too high (12 crystals), and static ones under 20 in those compounds were 13% off (10, mostly measured at room temperature)."}, "notes": ["In our tests on crystals that have gaps under 1.5 eV and no Pb or Bi, the electronic permittivity was up to 40% off.", "The indices and the reflectance, at normal incidence, hold well below the gap and above the vibrations, and the polarisability is by Clausius and Mossotti's relation. A single permittivity is a mean over directions, and the single index and the reflectance follow from the mean electronic permittivity. The principal indices are listed lowest first, and the birefringence is their spread.", "Tensors have x along a and y in the plane of a and b, and a Born tensor is that of the atom at its site's listed position, with a row for each direction of the field. An element's sites are numbered in the structure's order.", "The listed frequencies are harmonic, at Γ and transverse, with each degenerate set given once. Stability away from Γ wasn't calculated.", "The remaining notes are on the crystal's structure and ground state.", "The gap in r²SCAN+rVV10 is typically 20 to 30% too narrow, by our tests."], "structure": {"cell": {"a": 14.324, "b": 3.502, "c": 9.364, "beta": 107.33}, "sites": [["Pd", "4i", 0.1174, 0, 0.4823], ["Ge", "4i", 0.4152, 0, 0.1904], ["Se", "4i", 0.4118, 0, 0.7071], ["S", "4i", 0.1294, 0, 0.9646], ["S", "4i", 0.3251, 0, 0.3476]], "relaxed_in": "r²SCAN+rVV10", "starting_structure": "a calculated one from the Open Quantum Materials Database"}, "values": {"static_permittivity": 8.68, "electronic_permittivity": 7.63, "ionic_permittivity": 1.05, "refractive_index": 2.76, "principal_refractive_indices": [2.423, 2.678, 3.137], "birefringence": 0.714, "reflectance_below_the_gap": 0.219, "electronic_polarisability_Å3_per_formula_unit": 18.4, "static_permittivity_tensor": [[6.41, 0, 0.01], [0, 11.7, 0], [0.01, 0, 7.89]], "electronic_permittivity_tensor": [[5.87, 0, 0.04], [0, 9.84, 0], [0.04, 0, 7.17]], "born_charges_e": [{"site": "Pd", "mean": 0.66, "tensor": [[-0.06, 0, 0.08], [0, 1.68, 0], [0.13, 0, 0.34]]}, {"site": "Ge", "mean": 2.54, "tensor": [[1.93, 0, -0.04], [0, 3.09, 0], [0.02, 0, 2.61]]}, {"site": "Se", "mean": -0.56, "tensor": [[-0.52, 0, -0.16], [0, -0.68, 0], [-0.36, 0, -0.5]]}, {"site": "S1", "mean": -1.67, "tensor": [[-0.64, 0, -0.12], [0, -2.92, 0], [-0.16, 0, -1.45]]}, {"site": "S2", "mean": -0.96, "tensor": [[-0.72, 0, 0.24], [0, -1.17, 0], [0.37, 0, -1.0]]}], "infrared_active_frequencies_cm-1": [91, 103, 124, 135, 210, 223, 241, 294, 317, 352, 387, 403], "permittivity_that_each_adds": [0.01, 0.0, 0.03, 0.1, 0.01, 0.01, 0.01, 0.06, 0.28, 0.33, 0.07, 0.15], "other_optical_frequencies_cm-1": [40, 44, 50, 65, 84, 126, 148, 212, 227, 254, 286, 316, 354, 375, 415], "highest_polar_longitudinal_frequency_cm-1": 416}, "ground_state": {"method": "r²SCAN+rVV10", "program": "dft", "energy_above_hull_meV_per_atom": 2, "magnetic_order": "none"}, "notes_on_the_results": {"notes": ["Of the 1.05 that the ions add to the mean permittivity, 0.33 comes from the vibration at 352 cm⁻¹ (kinetic energy 73% S and 24% Ge), 0.28 from that at 317 cm⁻¹ (68% S and 26% Pd) and 0.15 from that at 403 cm⁻¹ (65% S and 34% Ge). The polar vibrations' mean frequency, weighted by what each adds and taken over inverse squares, is 275 cm⁻¹. That leaves out those under 135 cm⁻¹, which together add only 0.04.", "The lowest optical vibration's kinetic energy is 43% Se, 39% Ge and 18% S, and the highest one's 63% S and 37% Ge.", "The structure's symmetry forbids piezoelectricity."]}, "run_times": {"this_property": ["r²SCAN+rVV10 finite-difference Γ-point phonons with their ground state (10 atoms, 60 k-points): 86 s on 16 vCPUs (Intel Xeon).", "r²SCAN DFPT permittivity and Born charges with their ground state (10 atoms, 60 k-points, further k-points of its own for the field's response): 25 s on 16 vCPUs (AMD EPYC).", "Together these used 30 vCPU-minutes."]}}